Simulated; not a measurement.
{"reaction": "Rh(iPr-amd)(C2H4)2 + H2 → RhH(C2H4)2 + HiPr-amd", "what": "Exchange of iPr-amd in (N,N'-diisopropylacetamidinato)bis(ethylene)rhodium with H2, in the gas", "ligands": {"iPr-amd": "N,N'-diisopropylacetamidinato", "C2H4": "ethylene"}, "about": "Each species is calculated as one uncharged molecule in vacuum, in its lowest form found, whatever its form in a real solid, liquid or vapour. Molecules are chosen to fill series, and some have never been made.", "series": ["Exchange of X in Rh(C2H4)2X with H2, in the gas"], "method": {"program": "The DFT code, in Gaussian basis sets, with all electrons and scalar relativity (X2C).", "structures": "Shapes, conformers and spins were searched with the learned potential OrbMol-v2. The lowest few of each spin were then relaxed in PBE0-D3(BJ), which also gave the harmonic vibrations. That used x2c-TZVPPall on C and H, and the energies' basis on other atoms.", "energies": "Single points on those structures, each with a search for lower electronic states, in x2c-TZVPPall (quadruple zeta from K on) with added diffuse functions, and with no counterpoise correction. Open shells are unrestricted, and so is a singlet where that lowers it. Each species has the spin that is lowest in ωB97M-V, which is the main method. ωB97M(2) is a double hybrid. Its second-order term can fail badly for a partly filled d shell, above all in the first row.", "CCSD(T)": "On restricted Hartree–Fock orbitals, in x2c-TZVPPall, plus MP2's change on going to x2c-QZVPPall with added diffuse functions. Hf to Hg instead have cc-pwCVTZ-PP and cc-pwCVQZ-PP, with core potentials. The valence is correlated, with any shells just under it, and the rest is frozen. It isn't extrapolated to a complete basis.", "thermal_terms": "An ideal gas at 1 bar, of rigid rotors with PBE0-D3(BJ)'s unscaled harmonic vibrations. The entropy of modes under about 100 cm⁻¹ is damped by Grimme's formula. Only one conformer counts, so entropies and free energies of floppy molecules are rough. All the methods share these terms, and the spin–orbit shift.", "charges_and_bond_orders": "Intrinsic charges and spin populations come from the DFT code's own form of intrinsic atomic orbitals, and bond orders are Wiberg–Mayer indices in similar orbitals.", "spin_orbit_coupling": "Its shift is that of self-consistent two-component PBE0, in a triple-zeta basis with spin–orbit core potentials on heavy atoms. A light degenerate radical has its first-order lowering instead, and a free F, Cl or Br atom has its hydride's shift plus that lowering (an atom's from the DFT code's built-in PBE atom)."}, "check_against_measurements": "This reaction counts as unchecked, as the check had too few cases like it. On 30 measured exchange enthalpies (nearly all the mean, per ligand, of replacing all of a centre's halides, methyls or hydrides with HF or water), ωB97M-V is off by a mean of 5 kJ/mol (11%), and passes the marks that were set beforehand.", "check_of_the_search": "Of 139 random reactions that were searched again, with 2.5 times the effort and other random starts, 0 of 263 species and 2 of 32 saddles came out over 4 kJ/mol lower. The largest fall in a barrier was 41 kJ/mol (13%). The reaction enthalpies moved by a mean of 0.1 kJ/mol (0.04%). That leaves out 1 whose repeat hadn't ended.", "products_less_reactants": {"enthalpy_at_298_K_kJ_per_mol": {"ωB97M-V": 82.0, "PBE0-D3(BJ)": 74.5, "r²SCAN-D4": 84.7, "ωB97M(2)": 107.1, "CCSD(T)": 103.0}, "agreement": "The 5 values agree on its sign. They span 33 kJ/mol, or 40% of ωB97M-V's.", "its_parts_kJ_per_mol": {"ωB97M-V electronic energy": 72.2, "spin–orbit shift": -0.1, "PBE0-D3(BJ) zero-point energy": 14.2, "heating to 298 K": -4.4}, "PBE0-D3(BJ)_entropy_at_298_K_J_per_mol_K": 98, "ωB97M-V_Gibbs_energy_at_1_bar_kJ_per_mol": {"298 K": 53, "500 K": 34, "700 K": 16}, "D3(BJ)_dispersion's_part_of_PBE0's_value_kJ_per_mol": 31.1}, "barrier": {"path": "One step, in the reactant's spin, in which one molecule of the co-reactant binds to the centre, and passes a hydrogen to the leaving ligand's donor atom. No other mechanism was searched, and one may be faster. Oxidative addition followed by reductive elimination, a common path on a centre with d electrons to spare, wasn't searched.", "search": "It's the lowest found in 48 tries with the learned potential OrbMol-v2, refined in PBE0-D3(BJ). It was followed downhill to both sides in PBE0-D3(BJ) too.", "check_against_measurements": "This kind of step is unchecked, as the check had no such case. A check on 9 measured activation energies (of β-hydride elimination from alkyls of B, Al and Ga, and of the decay of SiH4, Si2H6 and GeH4) missed its marks, as only 5 gave a saddle in PBE0. With ωB97M-V added for such saddles, 9 of the same cases give one, and ωB97M-V is off by a mean of 10 kJ/mol (6.3%), and most on Si2H6, whose saddle lies under its products. Its changes between like molecules are 83% off, and too few are clear for a verdict.", "notes": ["In enthalpy the saddle lies below the separate products, so parting those takes more than this barrier."], "from_the_separate_reactants_to_the_saddle_without_tunnelling": {"enthalpy_at_298_K_kJ_per_mol": {"ωB97M-V": 74.0, "PBE0-D3(BJ)": 59.7, "r²SCAN-D4": 59.5, "ωB97M(2)": 74.5, "CCSD(T)": 76.4}, "agreement": "The 5 values agree on its sign. They span 17 kJ/mol, or 23% of ωB97M-V's.", "its_parts_kJ_per_mol": {"ωB97M-V electronic energy": 68.8, "spin–orbit shift": 0.0, "PBE0-D3(BJ) zero-point energy": 12.9, "heating to 298 K": -7.7}, "PBE0-D3(BJ)_entropy_at_298_K_J_per_mol_K": -123, "ωB97M-V_Gibbs_energy_at_1_bar_kJ_per_mol": {"298 K": 111, "500 K": 137, "700 K": 164}, "D3(BJ)_dispersion's_part_of_PBE0's_value_kJ_per_mol": -4.7}, "saddle_in_PBE0-D3(BJ)": {"imaginary_wavenumber_cm⁻¹": 513, "breaking": [{"bond": "H–H", "length_Å": 0.886, "order": 0.58}, {"bond": "Rh–N", "length_Å": 2.614, "order": 0.07}], "forming": [{"bond": "N–H", "length_Å": 1.585, "order": 0.22}, {"bond": "Rh–H", "length_Å": 1.797, "order": 0.2}], "moving_hydrogen's_intrinsic_charge_e": 0.11, "centre's_intrinsic_charge_e": 0.63, "atoms_Å": "Rh 0.000 0.000 0.000; C 3.107 3.329 0.869; C 2.661 2.249 1.848; C 3.697 1.139 1.927; N 1.406 1.673 1.434; C 0.222 2.186 1.697; C 0.026 3.394 2.573; N -0.804 1.543 1.158; C -2.174 1.850 1.521; C -2.915 0.576 1.899; C -2.905 2.624 0.430; H 3.200 2.900 -0.132; H 4.072 3.752 1.159; H 2.379 4.140 0.816; H 2.585 2.697 2.850; H 4.671 1.534 2.222; H 3.400 0.379 2.651; H 3.803 0.657 0.952; H -0.347 3.100 3.557; H 0.959 3.933 2.717; H -0.700 4.079 2.136; H -2.168 2.483 2.414; H -3.951 0.793 2.167; H -2.911 -0.135 1.071; H -2.429 0.091 2.747; H -3.011 2.030 -0.478; H -3.906 2.905 0.765; H -2.363 3.536 0.172; C 1.270 -1.159 -1.238; C 0.483 -2.023 -0.485; H 1.051 -0.999 -2.288; H 2.295 -0.951 -0.950; H 0.889 -2.510 0.393; H -0.367 -2.529 -0.924; C -1.499 -0.125 -1.464; C -0.666 0.958 -1.751; H -1.413 -1.038 -2.044; H -2.474 0.024 -1.018; H -0.962 1.965 -1.486; H 0.073 0.892 -2.541; H 0.629 -0.642 1.556; H 1.066 0.128 1.535"}}, "rates": {"method": "Transition-state theory for this one path, with no tunnelling or recrossing, for a free precursor molecule in 100 Pa of the co-reactant. It's capped where the step or its reverse would outrun the collisions of hard spheres 5 Å across. Oxidative addition followed by reductive elimination, a common path on a centre with d electrons to spare, wasn't searched. It's the forward rate alone, in the high-pressure limit, so a small molecule at a reactor's pressure can be far slower, and a surface far faster. The rates aren't checked against measurements, and an error of 10 kJ/mol changes one 8-fold at 300 °C. The methods share their entropies, whose error can be tenfold too, and isn't in the spread.", "200 °C": {"log10_of_the_rate_per_s": {"ωB97M-V": -4.7, "PBE0-D3(BJ)": -3.1, "r²SCAN-D4": -3.1, "ωB97M(2)": -4.8, "CCSD(T)": -5.0}, "spread_across_methods_in_powers_of_ten": 1.9, "in_ωB97M-V": {"set_by": "the saddle", "ΔH_kJ_per_mol": 71, "log10_of_the_prefactor_of_exp(−ΔH/RT)_per_s": 3.1}}, "300 °C": {"log10_of_the_rate_per_s": {"ωB97M-V": -3.3, "PBE0-D3(BJ)": -2.0, "r²SCAN-D4": -2.0, "ωB97M(2)": -3.3, "CCSD(T)": -3.5}, "spread_across_methods_in_powers_of_ten": 1.5, "in_ωB97M-V": {"set_by": "the saddle", "ΔH_kJ_per_mol": 70, "log10_of_the_prefactor_of_exp(−ΔH/RT)_per_s": 3.1}}, "400 °C": {"log10_of_the_rate_per_s": {"ωB97M-V": -2.3, "PBE0-D3(BJ)": -1.2, "r²SCAN-D4": -1.2, "ωB97M(2)": -2.3, "CCSD(T)": -2.5}, "spread_across_methods_in_powers_of_ten": 1.3, "in_ωB97M-V": {"set_by": "the saddle", "ΔH_kJ_per_mol": 69, "log10_of_the_prefactor_of_exp(−ΔH/RT)_per_s": 3.1}}}, "species": [{"species": "Rh(iPr-amd)(C2H4)2", "name": "(N,N'-diisopropylacetamidinato)bis(ethylene)rhodium", "formula": "C12H25N2Rh", "spin": "singlet", "spins_tried": ["singlet", "triplet"], "starts_relaxed": {"by the learned potential": 50, "by DFT, until clearly higher": 2}, "in_PBE0-D3(BJ)": {"bonds_to_the_centre": [{"ligand": "iPr-amd", "count": 1, "binds": "by 2 of its 2 possible donor atoms", "distances_Å": {"Rh–N": [2.085, 2.09]}, "sum_of_those_bonds'_orders": 0.82, "ligand's_intrinsic_charge_e": -0.37}, {"ligand": "C2H4", "count": 2, "binds": "by 2 of its 2 possible donor atoms", "distances_Å": {"Rh–C": [2.104, 2.12]}, "sum_of_those_bonds'_orders": 1.06, "ligand's_intrinsic_charge_e": -0.13}], "angles_degrees": {"C2H4–Rh–C2H4": [94], "C2H4–Rh–N": [101, 102, 164, 165], "N–Rh–N": [64]}, "centre's_charge_e": {"intrinsic": 0.64, "Bader": 0.65}, "dipole_moment_D": 2.0, "highest_filled_level_eV": -5.48, "orbital_gap_eV": 4.61, "zero_point_energy_kJ_per_mol": 929.8, "entropy_at_298_K_J_per_mol_K": 586, "strongest_harmonic_infrared_bands_[cm⁻¹,km/mol]": [[1261, 96], [1369, 90], [1532, 122], [1566, 303], [3132, 162]], "atoms_Å": "Rh 0.000 0.000 0.000; C 2.863 2.708 0.806; C 2.440 1.542 1.693; C 3.421 0.387 1.583; N 1.101 1.090 1.395; C 0.011 1.701 1.833; C 0.003 2.897 2.736; N -1.097 1.125 1.379; C -2.382 1.778 1.486; C -3.505 0.756 1.481; C -2.591 2.813 0.384; H 2.835 2.414 -0.246; H 3.878 3.034 1.043; H 2.192 3.559 0.929; H 2.474 1.882 2.736; H 4.414 0.696 1.917; H 3.094 -0.453 2.196; H 3.509 0.044 0.551; H -0.670 2.727 3.578; H 0.993 3.118 3.124; H -0.358 3.777 2.202; H -2.428 2.303 2.449; H -4.462 1.238 1.690; H -3.585 0.270 0.507; H -3.331 -0.012 2.236; H -2.558 2.334 -0.596; H -3.559 3.310 0.490; H -1.813 3.578 0.402; C 1.483 -0.223 -1.476; C 1.405 -1.402 -0.743; H 1.077 -0.169 -2.479; H 2.250 0.512 -1.260; H 2.106 -1.616 0.055; H 0.934 -2.276 -1.177; C -1.480 -1.423 -0.466; C -1.447 -0.460 -1.470; H -1.066 -2.409 -0.634; H -2.212 -1.372 0.330; H -2.174 0.343 -1.494; H -1.004 -0.694 -2.432"}}, {"species": "H2", "name": "hydrogen", "formula": "H2", "smiles": "[H][H]", "spin": "singlet"}, {"species": "RhH(C2H4)2", "name": "bis(ethylene)hydridorhodium", "formula": "C4H9Rh", "spin": "singlet", "spins_tried": ["singlet", "triplet"], "starts_relaxed": {"by the learned potential": 38, "by DFT, until clearly higher": 3}, "in_PBE0-D3(BJ)": {"bonds_to_the_centre": [{"ligand": "H", "count": 1, "distances_Å": {"Rh–H": 1.5}, "bond_order": 0.91, "relaxed_force_constant_N_per_m": 308, "ligand's_intrinsic_charge_e": 0.0}, {"ligand": "C2H4", "count": 2, "binds": "by 2 of its 2 possible donor atoms", "distances_Å": {"Rh–C": [2.105, 2.126]}, "sum_of_those_bonds'_orders": 1.03, "ligand's_intrinsic_charge_e": -0.21}], "angles_degrees": {"C2H4–Rh–C2H4": [140], "C2H4–Rh–H": [90]}, "centre's_charge_e": {"intrinsic": 0.42, "Bader": 0.34}, "dipole_moment_D": 0.97, "highest_filled_level_eV": -6.51, "orbital_gap_eV": 4.97, "zero_point_energy_kJ_per_mol": 301.0, "entropy_at_298_K_J_per_mol_K": 348, "strongest_harmonic_infrared_bands_[cm⁻¹,km/mol]": [[368, 41], [456, 25], [1242, 88], [2293, 39], [3109, 29]], "atoms_Å": "Rh 0.000 0.000 0.000; H -1.224 0.590 -0.636; C 0.678 -0.703 -1.889; C 1.114 0.609 -1.679; H 1.371 -1.530 -1.757; H -0.150 -0.901 -2.561; H 0.630 1.443 -2.175; H 2.137 0.807 -1.368; C 0.136 1.709 1.222; C -0.593 0.731 1.906; H 1.181 1.887 1.464; H -0.363 2.551 0.754; H -0.117 0.157 2.697; H -1.673 0.809 1.983"}}, {"species": "HiPr-amd", "name": "N,N'-diisopropylacetamidine", "formula": "C8H18N2", "smiles": "CC(=NC(C)C)NC(C)C", "spin": "singlet"}], "run_times": ["search over shapes, conformers and spins, with the learned potential OrbMol-v2, 4 runs (2 to 40 atoms): 10 to 522 s each on 4 vCPUs (AMD EPYC).", "PBE0-D3(BJ) relaxations and vibrations, in the DFT code, 2 runs (28 to 40 atoms): 95 to 543 s each on 16 vCPUs (AMD EPYC).", "single points in four functionals, with PBE0's charges and bond orders, in the DFT code, 3 runs (28 to 42 atoms): 60 to 605 s each on 16 vCPUs (AMD EPYC).", "PBE0-D3(BJ) relaxations and vibrations, in the DFT code, 2 runs (2 to 14 atoms): 3 to 204 s each on 4 vCPUs (AMD EPYC).", "single points in four functionals, with PBE0's charges and bond orders, in the DFT code, 2 runs (2 to 14 atoms): 10 to 247 s each on 4 vCPUs (AMD EPYC).", "PBE0 single points without and with spin–orbit coupling, in the DFT code, 2 runs (40 to 42 atoms): 32 to 39 s each on 16 vCPUs (AMD EPYC).", "CCSD(T) in a triple-zeta basis, and MP2 in a quadruple-zeta one, in the DFT code, 3 runs (28 to 42 atoms): 29 to 257 s each on one H200.", "PBE0 single points without and with spin–orbit coupling, in the DFT code, 2 runs (2 to 14 atoms): 3 to 14 s each on 4 vCPUs (AMD EPYC).", "CCSD(T) in a triple-zeta basis, and MP2 in a quadruple-zeta one, in the DFT code (2 atoms): 3 s on 4 vCPUs (AMD EPYC).", "CCSD(T) in a triple-zeta basis, and MP2 in a quadruple-zeta one, in the DFT code (14 atoms): 92 s on 16 vCPUs (AMD EPYC).", "PBE0 single points without and with spin–orbit coupling, in the DFT code (28 atoms): 14 s on 8 vCPUs (AMD EPYC).", "search for the saddle point, with the learned potential OrbMol-v2 (42 atoms): 1,551 s on 4 vCPUs (AMD EPYC).", "PBE0-D3(BJ) saddle search and vibrations, in the DFT code (42 atoms): 1,132 s on 16 vCPUs (AMD EPYC)."]}